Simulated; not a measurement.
{"formula": "K3Mg2Cl6F", "space_group": "I4/mmm", "property": "band gap", "method": {"name": "HSE06, without phonons or spin–orbit coupling, but for the values that name the coupling", "program": "dft"}, "notes": ["HSE06's band edges were sought on its k-mesh, at points where the ground state's bands lie at or near their edges, and where its own levels pointed to a narrower gap. So a place that symmetry doesn't fix is usually taken from those bands, and is only rough.", "Coordinates of k are in the reciprocal axes of the conventional cell."], "values": {"band_gap_eV": 6.53, "gap_type": "indirect", "valence_top_at": "near k = (0.39, 0.39, 1)", "conduction_bottom_at": "Γ", "least_direct_gap_eV": 6.72, "least_direct_gap_at": "Γ", "band_gap_with_spin_orbit_eV": 6.52}, "structure": {"cell": {"a": 4.981, "c": 23.181}, "sites": [["K", "2a", 0, 0, 0], ["K", "4e", 0, 0, 0.1782], ["Mg", "4e", 0, 0, 0.417], ["Cl", "4e", 0, 0, 0.3095], ["Cl", "8g", 0, 0.5, 0.0845], ["F", "2b", 0, 0, 0.5]], "relaxed_in": "r²SCAN+rVV10", "starting_structure": "a calculated one, made by putting other elements into a structure from the Materials Project or the Crystallography Open Database and relaxing it with the learned potential PET-OMat"}, "ground_state": {"method": "r²SCAN+rVV10", "program": "dft", "energy_above_hull_meV_per_atom": 28, "band_gap_eV": 5.83, "magnetic_order": "none"}, "notes_on_the_results": {"notes": ["The gap with spin–orbit coupling is HSE06's, less the 0.01 eV that the coupling takes from the gap in r²SCAN on this structure."], "on_the_method": {"known_error": "In our tests on 19 halides to which it gave over 6 eV, HSE06 was 2 eV narrower than the measured gap on average."}}, "run_times": {"this_property": ["HSE06 single point with band energies (12 atoms, 25 k-points, bands at 6 k-points): 12 s on 16 vCPUs (Intel Xeon).", "r²SCAN single point, 2 runs (12 atoms): 9 s (49 k-points) and 12 s (128 k-points) on 4 vCPUs (Intel Xeon).", "r²SCAN single point with band energies, 2 runs (12 atoms, 49 k-points): 11 s (bands at 19 k-points) and 18 s (bands at 50 k-points) on 4 vCPUs (Intel Xeon).", "r²SCAN+SOC single point with band energies (12 atoms, 49 k-points, with a search for the band edges over many further k-points): 12 s on 16 vCPUs (Intel Xeon).", "Together these used 9.7 vCPU-minutes.", "Of these, the runs added for a study of the band edges with spin–orbit coupling (methods run: r²SCAN, r²SCAN+SOC) used 6.5 vCPU-minutes.", "A calculation may also rest on runs that weren't added for it."]}}